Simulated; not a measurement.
{"step": "Ti(N(CH3)2)2* → Ti(CH3NCH2)(N(CH3)2)* + H*", "face": "Ti₅Si₃(0001)", "about": "Part of a network of reactions for the thermal atomic layer deposition of Ti5Si3 on itself. The slab was cut from the crystal at rev-vdW-DF2's lattice (a = 7.444, c = 5.105 Å), and is 7.7 Å thick, with its lowest 53% of atoms held and Si and Ti outermost. In rev-vdW-DF2 it had the lowest surface energy of 13 endings of 3 low-index faces that aren't polar, each in its smallest cell, at chemical potentials midway between those of the film's equilibria with its two neighbouring solids. It's a magnet in rev-vdW-DF2, with up to 0.3 μB on an atom, and the learned potentials that proposed its structures take no spin. In rev-vdW-DF2's tests of this slab with Cl, CO and an adatom, a finer k-mesh than the energies' moved an energy of adsorption by up to 0.005 eV (0.2%), and more held layers by 0.08 eV (3.8%), where the percentages are of those energies' mean size. The moments lie in the slab's held underside, and the calculated crystal has none. They vary by a few μB a cell with the method and the k-mesh, at little cost in energy. r²SCAN+rVV10 would make the clean slab a stronger magnet, and 10 meV an atom lower than without spin, but that state isn't used.", "method": "Plane-wave PAW DFT in our DFT code. rev-vdW-DF2 made the structures and vibrations, from starts that learned potentials proposed, and r²SCAN+rVV10, optB88-vdW and RPBE are single points on those structures. optB88-vdW is close kin to rev-vdW-DF2, so their agreement shows little, and RPBE has no dispersion, so it binds large fragments too weakly. A star marks what is adsorbed. Each fragment is alone in its cell on a clean face, where a film that grows is crowded and rough. Energies are electronic, with no zero-point energy unless they say so. The slab is Ti54Si36, with its lowest 48 atoms held, in a cell of 1.44 nm² by 25 Å, with a dipole correction. Its k-mesh is 2×2 shifted for structures and 3×3 shifted for energies, which are extrapolated from a Gaussian smearing of 0.2 eV. Each energy had a search for lower electronic states. rev-vdW-DF2's also tested for a magnet, and the other methods have spin only where it found one. Wavenumbers are with the slab held still, so by the reduced mass the stretch of a bond to one of its atoms is too low, by up to about half where that atom is much the lighter. Reactants and products are each at their lowest found, and apart, from runs that aren't among those timed here. Atoms count as bonded within 1.22 times the sum of their covalent radii plus 0.1 Å, and hollows of different stacking aren't told apart.", "search": "The learned potential PET-MAD began 18 scans and 40 guesses with the bonds half made, and refined the lowest, which it also tried at 24 other places. Another learned potential climbed from 32 copies of the lowest tops. DFT tried 3 of the lowest paths, and a lower one may exist. Moves between sites and conformers are taken to be faster than the step. One calculator jumped between all these structures, which is the likely cause of any warning on its trajectory's energy.", "known_errors": ["Against 15 barriers of small molecules on Ru, Rh, Ir and NiAl, derived from measurements (three are those of functionals that match molecular beams, one of them RPBE), the mean absolute error was 0.41 eV (46% of the mean size) in rev-vdW-DF2, 0.50 (55%) in r²SCAN+rVV10, 0.35 (39%) in optB88-vdW and 0.16 (18%) in RPBE. On average rev-vdW-DF2 put the 7 from the gas 0.56 eV (77%) too low, the 5 splittings on the surface 0.29 eV (31%) too low and the 3 recombinations 0.28 eV (22%) too high. In rev-vdW-DF2, 29 differences between them of over 0.2 eV (0.87 on average) were 58% off, and 86% had the right sign. So rev-vdW-DF2 missed our pass mark (0.2 eV and 25%, with differences under 50% off and 85% right in sign). RPBE met it. Trends between faces are barely tested. No measured case had a halogen, a precursor or a large ligand, or was on Mo or a silicide.", "In all 26 whole reactions that were checked against tabulated enthalpies (of metal halides, carbonyls and RuO₄), all four methods put the way from the gaseous precursor to the film too far uphill, by a mean 1.6 to 1.9 eV a molecule (47% to 57% of the mean size). Their spread doesn't show this error, and how it's shared among the steps is unknown.", "A random 162 steps were searched again on PET-MAD alone, about three times as hard and from another seed. In rev-vdW-DF2 its top was over 0.1 eV lower (about 14% of a typical barrier) in 24, and that much higher in 11. Only 10 of the lower ones were converged saddles that lead to the products, and those were at most 0.5 eV lower.", "As a test of the program alone, VASP made r²SCAN+rVV10 single points on the same structures for 1099 steps of smaller fragments without spin. Its barriers differed from our DFT code's by a mean 0.004 eV (0.6% of their mean size), and by at most 0.03."], "outcome": "The top is a saddle that was converged on DFT's forces, with a negative curvature along its mode. DFT relaxations from its two sides gave the structures before and after it. Those could stop at 0.05 eV/Å, so either may be a shelf and no true minimum.", "top_above_the_reactants_eV": {"rev-vdW-DF2": 0.02, "r²SCAN+rVV10": 0.04, "optB88-vdW": 0.04, "RPBE": 0.07, "range": "0.05 eV, of values near zero (0.02 eV without RPBE)"}, "reaction_energy_eV": {"rev-vdW-DF2": -1.7, "r²SCAN+rVV10": -1.79, "optB88-vdW": -1.67, "RPBE": -1.53, "range": "0.26 eV, 16% of their mean size (0.12 eV without RPBE)", "signs": "agree"}, "rates": {"about": "By transition-state theory, at kT/h over the highest in free energy of the top and the two sides, with no tunnelling, diffusion or count of equivalent paths. Where two fragments meet, a constant is per site, and is to be multiplied by both coverages. The adsorbate's atoms vibrate harmonically on a rigid slab, with imaginary modes and those under 50 cm⁻¹ raised to that, which understates the entropy of what is loosely bound.", "°C": [200, 300, 400], "forward": {"rev-vdW-DF2_zero_point_change_to_the_top_eV": -0.09, "rev-vdW-DF2_prefactor_over_the_top_at_300_°C_per_s": "6.1e+12", "log10_rate_constant_per_s": {"rev-vdW-DF2": [13.0, 13.1, 13.1], "r²SCAN+rVV10": [13.0, 13.1, 13.1], "optB88-vdW": [13.0, 13.1, 13.1], "RPBE": [12.9, 12.9, 12.9], "range": [0.1, 0.2, 0.2], "range_without_RPBE": [0.0, 0.0, 0.0]}}, "backward": {"rev-vdW-DF2_zero_point_change_to_the_top_eV": 0.0, "rev-vdW-DF2_prefactor_over_the_top_at_300_°C_per_s": "1.3e+13", "log10_rate_constant_per_s": {"rev-vdW-DF2": [-5.7, -2.3, 0.1], "r²SCAN+rVV10": [-6.7, -3.1, -0.6], "optB88-vdW": [-5.4, -2.1, 0.3], "RPBE": [-4.0, -1.0, 1.1], "range": [2.7, 2.1, 1.7], "range_without_RPBE": [1.3, 1.0, 0.9]}}}, "in_rev-vdW-DF2": {"apart": {"Ti(N(CH3)2)2*": "Ti to 3 Si and 3 Ti; C to 1 Ti; H to 1 Ti; N to 1 Ti (×2)", "Ti(CH3NCH2)(N(CH3)2)*": "Ti to 2 Si and 3 Ti; C to 2 Ti; H to 1 Ti; N to 1 Ti (×2)", "H*": "H to 3 Ti"}, "along_the_path": {"before": {"eV_against_the_top_on_the_structures_mesh": -0.02, "parting_C7–H9_Å": 1.23, "bonded": "Ti to 3 Si and 3 Ti; N to 1 Ti (×2); C to 1 Ti; H to 1 Ti"}, "top": {"eV_against_the_top_on_the_structures_mesh": 0.0, "parting_C7–H9_Å": 1.41, "bonded": "Ti to 3 Si and 3 Ti; N to 1 Ti (×2); C to 1 Ti; H to 2 Ti"}, "after": {"eV_against_the_top_on_the_structures_mesh": -0.57, "parting_C7–H9_Å": 2.49, "bonded": "Ti to 3 Si and 3 Ti; N to 1 Ti (×2); C to 1 Ti; H to 3 Ti"}}, "at_the_top": {"bonds_to_the_slab_Å": {"Ti1–Si(s)": [2.55, 2.76, 2.87], "Ti1–Ti(s)": [2.62, 2.9, 2.95], "N6–Ti(s)": [2.2], "C7–Ti(s)": [2.42], "H9–Ti(s)": [1.94, 2.06], "N15–Ti(s)": [2.16]}, "own_bonds_Å": {"Ti1–N6": 2.11, "C2–N6": 1.48, "N6–C7": 1.41, "Ti1–N15": 2.13, "C11–N15": 1.48, "N15–C16": 1.48}, "bader_charge_e": -0.2, "bader_charges_e": {"Ti1": 1.3, "C2": 0.29, "N6": -1.17, "C7": 0.26, "C11": 0.29, "N15": -1.18, "C16": 0.29}, "work_function_eV": {"clean": 4.54, "with_it": 3.67}, "d_band_centre_of_the_bonded_atoms_when_clean_eV": 1.02, "moment_of_the_cell_μB": {"clean": 2.07, "with_it": 3.78}, "largest_move_of_a_slab_atom_Å": 0.35, "wavenumbers_cm-1": "622i 85 88 94 117 127 153 165 181 201 214 236 248 258 265 284 328 358 446 483 513 704 884 908 1007 1024 1063 1077 1080 1094 1110 1118 1187 1188 1229 1340 1376 1382 1400 1404 1420 1421 1431 1435 1440 1447 2837 2857 2860 2896 2902 2919 2960 2975 2982 2993 3005", "structure_Å": "Ti1 0.00 0.00 1.31; C2 0.52 -2.40 3.07; H3 0.79 -3.46 2.89; H4 0.11 -2.30 4.09; H5 1.45 -1.81 3.00; N6 -0.46 -1.91 2.08; C7 -1.62 -2.70 2.00; H8 -2.58 -2.14 2.04; H9 -1.77 -3.47 0.84; H10 -1.64 -3.56 2.68; C11 -2.57 0.74 2.82; H12 -3.12 0.09 2.14; H13 -2.24 0.15 3.70; H14 -3.27 1.52 3.18; N15 -1.41 1.36 2.14; C16 -0.81 2.32 3.09; H17 -0.60 1.83 4.06; H18 0.13 2.73 2.69; H19 -1.49 3.17 3.29; Ti(s) 0.37 0.18 -1.28; Ti(s) -1.82 1.99 0.11; Ti(s) -0.28 -2.57 -0.01; Si(s) -1.85 -0.57 -0.34; Si(s) 0.69 2.44 -0.04; Si(s) 2.12 -1.24 0.05; Ti(s) -3.33 -2.66 -0.23"}}, "doubts": ["Some of these results are doubtful; see the notes after them."], "notes_on_the_results": {"doubts": ["Ti(N(CH3)2)2* has no spin in r²SCAN+rVV10, which would make the slab a stronger magnet. Its energy includes rev-vdW-DF2's change with spin less the clean slab's, of -0.04 eV.", "Ti(N(CH3)2)2* had the program's warning on its electronic state: unconfirmed state.", "Ti(CH3NCH2)(N(CH3)2)* has no spin in r²SCAN+rVV10, which would make the slab a stronger magnet. Its energy includes rev-vdW-DF2's change with spin less the clean slab's, of -0.04 eV.", "Ti(CH3NCH2)(N(CH3)2)* had the program's warning on its electronic state: unconfirmed state.", "H* has no spin in r²SCAN+rVV10, which would make the slab a stronger magnet. Its energy includes rev-vdW-DF2's change with spin less the clean slab's, of -0.03 eV.", "H* had the program's warning on its electronic state: changed order, unconfirmed state.", "The top has no spin in r²SCAN+rVV10, which would make the slab a stronger magnet. Its energy includes rev-vdW-DF2's change with spin less the clean slab's, of -0.05 eV.", "The top had the program's warning on its electronic state: unconfirmed state."]}, "run_times": ["a search for a fragment's poses with the learned potential PET-MAD (109 atoms): 948 s on 16 vCPUs (Intel Xeon).", "a search for a step's saddles with the learned potential PET-MAD (109 atoms): 980 s on 16 vCPUs (AMD EPYC).", "rev-vdW-DF2 search for a saddle and its ends in our DFT code, with the learned potential PET-MAD choosing the steps (109 atoms): 8,384 s on 16 vCPUs (Intel Xeon).", "rev-vdW-DF2 relaxation of a slab in our DFT code (90 atoms): 360 s on 16 vCPUs (AMD EPYC).", "rev-vdW-DF2 single point on a slab in our DFT code, with a search for lower electronic states, 4 runs (90 to 109 atoms): 38 to 9,352 s each on 16 vCPUs (AMD EPYC, Intel Xeon).", "r²SCAN+rVV10 single point on a slab in our DFT code, with a search for lower electronic states, 2 runs (90 to 109 atoms): 307 to 334 s each on 16 vCPUs (Intel Xeon).", "optB88-vdW single point on a slab in our DFT code, with a search for lower electronic states (90 atoms): 889 s on 16 vCPUs (AMD EPYC).", "RPBE single point on a slab in our DFT code, with a search for lower electronic states (90 atoms): 1,175 s on 16 vCPUs (AMD EPYC).", "searches for saddles and their ends with a learned potential, and not DFT (109 atoms): 26 s on one shared H100.", "rev-vdW-DF2 single point on a slab in our DFT code, with a search for lower electronic states (109 atoms): 2,782 s on 32 vCPUs (Intel Xeon).", "optB88-vdW single point on a slab in our DFT code, with a search for lower electronic states (109 atoms): 704 s on 32 vCPUs (AMD EPYC).", "RPBE single point on a slab in our DFT code, with a search for lower electronic states (109 atoms): 262 s on 32 vCPUs (AMD EPYC).", "rev-vdW-DF2 force constants of an adsorbate by finite differences in our DFT code, 4 runs (109 atoms): 965 to 1,518 s each on 16 vCPUs (AMD EPYC, Intel Xeon)."]}